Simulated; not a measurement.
{"material": "amorphous Bi₅₀Pb₃₆Zr₁₄ oxide", "nominal_atomic_percent": {"Bi": 20.92, "O": 58.16, "Pb": 15.06, "Zr": 5.86}, "how_its_cells_were_made": "The learned potential PET-MAD-S 1.6 cooled 6 melts of about 100 atoms (starting temperature 4200 to 4500 K) at 91 to 98 K/ps, with its pressure corrected to DFT's, to 45% of their starting temperature, and then to 300 K in a few ps. VASP, in r²SCAN+rVV10 without spin, then relaxed each glass's atoms and volume at 0 K. Springs kept the hot anions from pairing. So fast a quench leaves more disorder than a real glass has, and the composition may really crystallise or unmix.", "cell": "Number 1 of 6. One cell's values scatter about the glass's.", "atoms_in_the_cell": {"Bi": 20, "O": 57, "Pb": 15, "Zr": 6}, "structure": {"method": "A learned potential's quench, last relaxed in r²SCAN+rVV10 by our DFT code.", "cubic_cell_side_angstrom": 12.567, "positions_angstrom": {"Bi": [[0.54, 0.78, 12.46], [8.38, 4.4, 1.27], [12.21, 5.8, 6.79], [6.89, 10.02, 1.21], [3.9, 1.95, 5.21], [1.62, 5.93, 1.21], [6.78, 4.89, 4.42], [12.24, 8.62, 3.76], [12.32, 1.48, 5.95], [3.53, 7.36, 3.92], [6.12, 3.92, 10.75], [8.57, 10.92, 9.89], [9.61, 2.89, 4.64], [11.89, 4.51, 11.22], [1.28, 0.06, 3.31], [2.43, 3.77, 7.76], [7.06, 1.19, 8.63], [2.67, 3.41, 11.24], [12.17, 10.43, 10.8], [10.78, 7.12, 0.63]], "O": [[5.01, 0.3, 3.19], [10.6, 4.69, 0.77], [11.7, 3.3, 4.03], [11.56, 9.02, 12.45], [1.42, 6.2, 7.72], [6.74, 6.03, 10.73], [2.16, 2.02, 3.9], [10.36, 11.41, 11.43], [3.13, 7.92, 1.97], [10.63, 8.03, 7.13], [0.0, 0.06, 10.39], [5.77, 1.39, 10.28], [8.16, 12.51, 4.43], [8.68, 6.37, 8.13], [1.42, 4.93, 10.46], [10.79, 9.88, 2.74], [7.98, 6.46, 0.83], [8.8, 0.67, 9.72], [0.64, 3.78, 6.45], [6.12, 4.55, 2.27], [6.2, 2.86, 4.6], [10.77, 9.52, 9.41], [6.07, 11.62, 0.14], [10.52, 2.28, 6.58], [9.08, 11.05, 7.83], [0.12, 7.52, 2.08], [1.18, 9.93, 3.27], [8.03, 8.46, 9.74], [8.59, 4.35, 5.92], [2.7, 1.71, 7.01], [12.42, 6.34, 12.11], [9.4, 10.06, 5.23], [12.4, 11.43, 0.53], [9.41, 11.96, 1.82], [2.5, 11.97, 1.69], [0.68, 6.09, 4.91], [7.39, 8.55, 6.64], [11.25, 1.79, 12.46], [3.21, 3.95, 5.41], [4.23, 4.18, 9.94], [6.17, 8.62, 12.45], [11.3, 12.49, 4.64], [2.9, 5.41, 3.19], [9.79, 2.47, 2.09], [9.73, 7.02, 11.21], [1.47, 2.47, 9.32], [8.64, 4.73, 3.32], [7.15, 3.47, 8.98], [0.17, 1.3, 2.06], [11.64, 6.36, 9.27], [12.32, 0.35, 7.76], [3.48, 4.63, 0.37], [8.7, 9.49, 0.25], [5.48, 7.14, 3.37], [0.58, 3.55, 0.07], [6.52, 11.54, 9.1], [0.64, 4.49, 2.45]], "Pb": [[9.13, 4.2, 8.04], [1.17, 7.03, 9.75], [7.39, 10.77, 6.35], [5.01, 11.89, 10.63], [11.06, 1.44, 9.37], [6.97, 1.29, 3.14], [1.77, 9.69, 1.16], [1.79, 0.37, 8.74], [9.06, 7.71, 5.56], [4.37, 0.45, 1.18], [4.1, 3.61, 2.23], [11.04, 10.32, 7.09], [5.32, 6.61, 1.14], [6.65, 7.28, 8.33], [9.17, 1.13, 0.33]], "Zr": [[9.79, 11.53, 3.87], [1.31, 4.28, 4.38], [10.02, 7.59, 9.15], [7.75, 7.49, 11.61], [10.46, 10.53, 0.77], [11.71, 3.12, 1.79]]}}, "density": {"method": "The volume that VASP's r²SCAN+rVV10 gave after the learned potential's quench.", "known_error": "It was 4% from the measured density (root mean square) in 45 oxide glasses and dense films.", "caution": "Some of these results are doubtful; see the notes after them.", "g_per_cm3": 7.32, "notes_on_the_results": {"caution": ["In this cell, 9.5% of the volume lies over 2.2 Å from any atom, where another cell of this glass has 3%. Such holes can put the density, the conductivity and the dielectric constants far under a dense film's."]}}, "thermal_conductivity": {"method": "Calculated by the harmonic theory of Allen and Feldman, in r²SCAN+rVV10 without spin, by our plane-wave PAW DFT code. That relaxed the cell's atoms again at its volume, to 0.003 eV/Å, and found its force constants by perturbation theory, at 500 eV and Γ. They were interpolated to 4×4×4 wavevectors, with the long-ranged forces of the Born charges. A mode's diffusivity sums its couplings to the others by the heat flux, and we gave that sum's delta function a Gaussian's standard deviation of 0.73 meV, which is four spacings of the lower half of the modes. The modes have Bose–Einstein statistics, and the structure is frozen at every temperature. Anharmonicity, the long free paths of sound waves, any electrons' heat and a film's interfaces are left out.", "known_error": "It usually reads low, and it failed its check on films. For about 55 bulk oxide glasses at room temperature, it gave a median 0.8 of the measured value, and 0.65 to 1.1 for eight in ten. About a quarter of those were measured as diffusivities, which we multiplied by our own heat capacities. For 19 oxide and nitride films the median was 0.8 too, but that range was 0.5 to 1.6, and it predicted the changes between one laboratory's films no better than assuming none. In–Zn and In–Ga–Zn oxides read 0.45 to 0.75, and no oxide of Hf or Zr could be checked. Other temperatures are nearly unchecked, and the cold values can be much lower still, as Si₃N₄'s was at 100 K.", "cautions": ["Some of these results are doubtful; see the notes after them."], "at_300_k_w_per_m_k": 0.389, "along_x_y_and_z_at_300_k_w_per_m_k": [0.342, 0.402, 0.422], "by_temperature_w_per_m_k": {"100 K": 0.218, "150 K": 0.285, "200 K": 0.334, "250 K": 0.366, "300 K": 0.389, "400 K": 0.415, "500 K": 0.429, "600 K": 0.437}, "notes_on_the_results": {"cautions": ["In this cell, some interpolated modes away from Γ are imaginary, and are left out."]}}, "dielectric_response": {"method": "Perturbation theory in r²SCAN+rVV10 by our DFT code, on a shifted 2×2×2 mesh, with the ions' part from the harmonic modes at Γ. One soft mode can dominate that part in a cell.", "known_error": "These weren't themselves checked against measurements. In 356 oxide cells both constants were a median 2% above those of a method in VASP, whose static constant erred by about 25% against measured oxides. That one was 1.6 to 1.8 times too high for five of nine films with much La or Zr, and only 0.4 to 0.6 of the four highest measured constants, those of Nb₂O₅, SrTa₂O₆, LaLuO₃ and a bismuth borate.", "electronic_dielectric_constant": 4.67, "static_dielectric_constant": 25.9, "mean_born_charges_e": {"Bi": 3.68, "O": -2.51, "Pb": 2.67, "Zr": 4.94}}, "run_times": ["r²SCAN+rVV10 relaxation, perturbation theory with a field and Allen–Feldman sums in our DFT code (98 atoms): 983 s on 16 vCPUs (AMD EPYC)."]}